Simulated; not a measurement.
{"material": "amorphous SiO₂/largely crystalline HfO₂ with an oxide layer of 75% Nd and 25% Sr", "family": "dipole layers between amorphous silica and largely crystalline hafnia", "design": {"dopant": "Nd", "codopant": "Sr", "share": 25}, "added_cations_1e14_per_cm2": {"Nd": 5.44, "Sr": 1.81}, "method": "Learned potentials made this structure. NEP89 quenched the two films, and PET-MAD relaxed them, and then, with every mass set to 25 u, melted the middle of the stack at 5000 K, held it at 3200 K for 4.5 ps, cooled it to 1400 K in 9 ps and then to 100 K, and relaxed it. r²SCAN in our DFT code at 500 eV (PAW, Γ point, dipole correction) then relaxed it for up to 12 steps, towards 0.12 eV/Å. Atoms tagged 0 stayed where the potentials put them, and those tagged 2 moved as one body. The undoped stacks' and crystalline oxides' values were calculated beforehand in our DFT code, with the same PAW files. A threshold shift is the vacuum step of a blank, which is the same stack with a layer of HfO₂, less this stack's. The learned potential is poor for open 4f shells, so it melted La in place of Nd, and only the DFT relaxation tells the two apart. There Nd is trivalent, with its 4f electrons held in the core, so their levels are left out of the gap.", "check_against_measurements": "This method missed its check: for six elements, differences between mean shifts were 0.32 V off, where 0.25 was allowed and predicting no change gives 0.44. That supports a large change's direction, and not its size. The other quantities are unchecked. No measured shift was compared for Nd. Measured with Sr alone, in other stacks: the most negative of five caps of unknown dose (Kirsch et al., Applied Physics Letters, 2008), whose shifts were 0.25 to 0.6 V in size (Sivasubramani et al., VLSI Symposium 2007).", "limits": "There is no silicon channel, gate metal or fixed charge, and the layer was put at the interface by hand. The potentials have no explicit long-range electrostatics. PET-MAD's energies favour large dipoles more than r²SCAN's do, so it probably exaggerates differences between layers. The slab's free faces can set its gap. The melt's height is fixed by an assumed volume for each oxide, which the added thickness mostly repeats.", "note": "This is one small glass. Its step scatters from glass to glass by 0.6 to 1.2 V, depending on the layer, so only the mean of many is a prediction. A state's shares are as our DFT code divides it among the atoms, and another division would give other shares.", "caution": "Some of these results are doubtful; see the notes after them.", "zero_of_the_shifts": "The blank only adds HfO₂ to HfO₂, which should shift nothing, yet its vacuum step lies 0.26 ± 0.05 V from that of the stack with no layer, for an unknown cause. So the zero of these shifts is unsure by about that much, and those from the blank were mostly more negative than the measured ones.", "threshold_shift_of_all_cells_V": {"mean": -0.916, "standard_error": 0.079, "cells": 127, "mean_from_the_stack_with_no_layer": -0.652}, "r2SCAN": {"vacuum_step_hafnia_less_silica_eV": -0.909, "slab_gap_eV": 3.919, "highest_filled_state_shares": {"O": 0.93, "Si": 0.0, "Hf": 0.01, "Nd": 0.05, "Sr": 0.01}, "lowest_empty_state_shares": {"O": 0.4, "Si": 0.0, "Hf": 0.6, "Nd": 0.0, "Sr": 0.0}, "threshold_shift_V": -0.584, "largest_force_left_eV_per_angstrom": 1.039, "dopants": {"Nd": {"effective_coordination_number": 4.9, "oxygen_bond_angstrom": 2.367, "share_of_its_oxygens_on_Si": 0.21, "share_of_its_oxygens_on_Hf": 0.71}, "Sr": {"effective_coordination_number": 5.58, "oxygen_bond_angstrom": 2.549, "share_of_its_oxygens_on_Si": 0.5, "share_of_its_oxygens_on_Hf": 0.3}}, "Si_O_Si_bridges": 45, "oxygens_on_one_Si": 6, "O_O_bonds": 0}, "HSE06_on_that_structure": {"vacuum_step_hafnia_less_silica_eV": -1.099, "slab_gap_eV": 4.817}, "structure_from_the_learned_potentials": {"cell_angstrom": [10.5, 10.5, 29.0], "elements": "O Si Si O O Si Si O O Si O O Si O O O O O Si O O O O O O O O O Si O O Si O O O Si Si O O O Si O O O Si O O Si O O Si Si Si O Si O O O O Si O O Si Si Si O Si Si O O O O Hf Hf O Hf Hf O O O Hf Hf O O O O O O O O O O Hf O O O Hf Hf Hf O O O O O O Hf O Hf O O O O O O O O O Hf Hf Hf O O O Hf O O O Hf O O Hf Hf Hf O O Hf O O Hf O O Hf O Hf O Nd O O O Nd Nd O O O Sr Nd Nd O Sr O Nd O O", "tags": "1000101111101001001100001010101011101111000010000101110001101010001001101211121122121222121222211212211122211212112222212111111212112122221111221111111111111111111", "positions_angstrom": [[10.237, 0.27, 9.602], [2.773, 7.508, 5.948], [5.548, 6.995, 6.752], [3.584, 1.217, 7.693], [2.154, 0.795, 9.831], [3.217, 6.475, 8.458], [9.612, 5.375, 10.416], [2.644, 4.237, 11.332], [4.541, 10.486, 10.096], [4.804, 10.112, 11.702], [8.444, 2.464, 9.016], [2.497, 7.604, 7.547], [1.157, 3.773, 11.794], [8.548, 8.969, 5.79], [0.393, 4.509, 6.526], [0.825, 0.336, 12.085], [6.854, 7.806, 7.264], [10.115, 5.268, 8.889], [3.619, 1.109, 9.307], [4.664, 8.516, 12.122], [9.142, 8.653, 8.36], [6.147, 5.694, 5.99], [2.276, 0.732, 5.56], [8.913, 0.657, 7.327], [0.272, 5.15, 11.521], [10.33, 0.14, 5.182], [0.548, 2.646, 10.763], [8.212, 4.478, 7.234], [0.773, 1.011, 10.654], [4.796, 1.503, 5.41], [8.498, 4.294, 10.929], [2.027, 4.667, 6.48], [2.959, 6.614, 10.058], [8.639, 9.385, 11.498], [4.03, 2.63, 9.64], [0.05, 9.358, 8.78], [5.247, 3.639, 9.432], [3.712, 0.322, 12.612], [6.356, 10.49, 12.017], [10.196, 7.809, 12.75], [6.69, 4.342, 6.691], [7.545, 0.778, 5.066], [4.416, 7.71, 5.796], [2.776, 3.269, 6.07], [7.683, 0.121, 11.118], [5.593, 3.934, 7.833], [2.401, 5.958, 5.512], [9.656, 5.201, 7.342], [9.346, 6.672, 6.731], [6.923, 9.962, 15.697], [8.824, 0.057, 5.795], [3.613, 5.488, 11.078], [9.694, 8.158, 11.271], [0.411, 8.428, 10.139], [1.202, 10.078, 5.888], [2.55, 5.073, 7.968], [4.798, 6.534, 8.112], [8.92, 6.808, 10.732], [4.912, 4.985, 10.259], [6.364, 1.635, 5.823], [6.379, 2.925, 10.344], [6.475, 1.238, 7.406], [7.967, 2.841, 10.51], [3.366, 1.736, 6.177], [7.773, 1.135, 8.389], [0.888, 9.844, 7.478], [5.046, 7.233, 13.156], [8.456, 7.984, 7.056], [6.737, 3.186, 5.578], [3.942, 6.155, 12.506], [7.344, 0.107, 9.545], [1.851, 8.677, 5.294], [4.58, 1.766, 19.94], [4.669, 2.27, 23.508], [7.818, 8.266, 18.787], [8.32, 1.752, 19.846], [1.149, 6.242, 19.776], [2.918, 1.121, 23.932], [1.111, 7.506, 15.75], [9.932, 9.058, 16.852], [2.916, 10.187, 22.404], [6.421, 10.186, 22.403], [1.793, 1.254, 16.566], [4.668, 3.523, 21.926], [4.419, 1.877, 15.618], [6.421, 8.813, 23.873], [9.919, 8.812, 23.884], [8.18, 8.775, 21.921], [0.89, 5.812, 17.883], [2.916, 6.374, 23.933], [3.065, 0.16, 20.388], [4.669, 0.798, 22.117], [9.916, 4.932, 22.409], [8.168, 6.05, 22.113], [6.42, 1.121, 23.931], [1.21, 10.099, 18.574], [8.353, 6.604, 19.823], [4.668, 7.52, 23.505], [1.393, 9.59, 16.45], [1.16, 8.774, 21.921], [8.171, 3.525, 21.924], [9.832, 0.15, 20.375], [6.439, 5.669, 20.166], [9.887, 5.167, 15.484], [1.168, 0.801, 22.116], [2.915, 4.934, 22.411], [4.667, 6.048, 22.118], [3.385, 2.414, 17.182], [5.136, 8.332, 19.055], [6.42, 3.562, 23.879], [2.434, 3.944, 16.38], [8.171, 0.801, 22.113], [3.188, 8.83, 16.912], [9.885, 5.277, 20.342], [1.167, 3.523, 21.929], [2.914, 8.813, 23.873], [6.418, 6.372, 23.932], [8.171, 2.268, 23.506], [6.418, 4.934, 22.408], [6.502, 4.57, 17.963], [4.669, 8.773, 21.921], [8.316, 1.595, 11.506], [10.165, 7.701, 19.605], [3.5, 9.378, 18.805], [6.633, 4.092, 16.156], [7.736, 3.112, 18.569], [8.276, 5.834, 17.98], [8.17, 7.52, 23.504], [9.018, 1.766, 15.716], [9.914, 3.56, 23.882], [9.417, 9.445, 18.744], [1.184, 1.186, 19.855], [1.165, 7.521, 23.505], [10.274, 2.362, 19.129], [9.915, 6.369, 23.933], [9.919, 10.182, 22.406], [9.918, 1.117, 23.934], [1.166, 6.049, 22.117], [4.514, 6.551, 19.787], [2.625, 2.401, 19.228], [6.42, 1.16, 20.379], [9.914, 6.749, 16.626], [2.918, 3.563, 23.884], [1.167, 2.267, 23.511], [4.565, 7.408, 14.698], [6.78, 1.614, 16.493], [2.936, 5.259, 20.308], [8.357, 7.383, 15.422], [6.57, 6.764, 13.049], [2.469, 1.562, 14.096], [10.34, 3.138, 16.785], [8.17, 0.482, 18.355], [5.028, 3.154, 18.49], [4.491, 0.627, 18.27], [9.114, 10.018, 14.517], [8.596, 5.986, 13.673], [6.356, 8.149, 16.601], [1.173, 3.312, 13.306], [1.992, 8.781, 12.692], [2.681, 7.628, 19.531], [2.925, 6.174, 16.26], [4.815, 5.928, 17.909], [1.247, 10.085, 14.581]]}, "structure_after_r2SCAN": {"cell_angstrom": [10.5, 10.5, 29.0], "elements": "O Si Si O O Si Si O O Si O O Si O O O O O Si O O O O O O O O O Si O O Si O O O Si Si O O O Si O O O Si O O Si O O Si Si Si O Si O O O O Si O O Si Si Si O Si Si O O O O Hf Hf O Hf Hf O O O Hf Hf O O O O O O O O O O Hf O O O Hf Hf Hf O O O O O O Hf O Hf O O O O O O O O O Hf Hf Hf O O O Hf O O O Hf O O Hf Hf Hf O O Hf O O Hf O O Hf O Hf O Nd O O O Nd Nd O O O Sr Nd Nd O Sr O Nd O O", "tags": "1000101111101001001100001010101011101111000010000101110001101010001001101211121122121222121222211212211122211212112222212111111212112122221111221111111111111111111", "positions_angstrom": [[10.299, 0.334, 9.522], [2.773, 7.508, 5.948], [5.548, 6.995, 6.752], [3.584, 1.217, 7.693], [2.261, 0.745, 9.916], [3.217, 6.475, 8.458], [9.71, 5.386, 10.448], [2.874, 4.245, 11.584], [4.733, 10.626, 9.909], [4.967, 10.26, 11.492], [8.439, 2.473, 9.006], [2.497, 7.604, 7.547], [1.297, 3.829, 11.87], [8.548, 8.969, 5.79], [0.393, 4.509, 6.526], [0.632, 0.263, 11.98], [6.854, 7.806, 7.264], [10.115, 5.268, 8.889], [3.661, 1.17, 9.29], [4.651, 8.684, 11.777], [9.142, 8.653, 8.36], [6.147, 5.694, 5.99], [2.276, 0.732, 5.56], [8.913, 0.657, 7.327], [0.453, 5.155, 11.448], [10.33, 0.14, 5.182], [0.761, 2.656, 10.852], [8.212, 4.478, 7.234], [0.823, 1.014, 10.616], [4.796, 1.503, 5.41], [8.604, 4.287, 10.938], [2.027, 4.667, 6.48], [2.965, 6.555, 10.06], [8.81, 9.366, 11.424], [4.018, 2.708, 9.632], [0.05, 9.358, 8.78], [5.281, 3.671, 9.444], [3.995, 0.65, 12.377], [6.504, 10.462, 11.947], [10.577, 7.911, 12.687], [6.69, 4.342, 6.691], [7.545, 0.778, 5.066], [4.416, 7.71, 5.796], [2.776, 3.269, 6.07], [7.846, 0.084, 11.095], [5.593, 3.934, 7.833], [2.401, 5.958, 5.512], [9.656, 5.201, 7.342], [9.346, 6.672, 6.731], [7.582, 11.163, 15.238], [8.824, 0.057, 5.795], [3.732, 5.562, 11.121], [9.941, 8.198, 11.272], [0.542, 8.443, 10.042], [1.202, 10.078, 5.888], [2.55, 5.073, 7.968], [4.798, 6.534, 8.112], [9.105, 6.83, 10.834], [4.998, 5.023, 10.27], [6.364, 1.635, 5.823], [6.41, 2.946, 10.369], [6.475, 1.238, 7.406], [8.01, 2.862, 10.51], [3.366, 1.736, 6.177], [7.773, 1.135, 8.389], [0.888, 9.844, 7.478], [5.23, 7.546, 12.862], [8.456, 7.984, 7.056], [6.737, 3.186, 5.578], [4.15, 6.331, 12.465], [7.439, 0.09, 9.539], [1.851, 8.677, 5.294], [5.373, 3.037, 19.391], [5.464, 3.628, 22.944], [8.588, 9.427, 18.186], [9.117, 2.981, 19.25], [1.901, 7.591, 19.272], [3.713, 2.48, 23.368], [1.847, 8.636, 15.216], [10.633, 10.144, 16.328], [3.711, 11.546, 21.84], [7.216, 11.544, 21.838], [2.651, 2.433, 16.003], [5.464, 4.881, 21.362], [5.232, 3.092, 15.072], [7.216, 10.172, 23.308], [10.714, 10.17, 23.32], [8.975, 10.133, 21.357], [1.551, 7.155, 17.409], [3.711, 7.732, 23.369], [3.849, 1.432, 19.802], [5.464, 2.157, 21.553], [10.711, 6.291, 21.844], [8.963, 7.409, 21.549], [7.215, 2.479, 23.367], [1.976, 11.308, 17.994], [9.141, 7.818, 19.302], [5.463, 8.879, 22.94], [2.11, 10.645, 15.956], [1.955, 10.133, 21.357], [8.966, 4.883, 21.36], [10.623, 1.446, 19.8], [7.218, 6.926, 19.643], [10.576, 6.145, 15.078], [1.963, 2.16, 21.551], [3.71, 6.292, 21.847], [5.462, 7.406, 21.554], [4.169, 3.664, 16.634], [5.931, 9.629, 18.539], [7.215, 4.921, 23.315], [3.201, 5.172, 15.879], [8.966, 2.16, 21.548], [4.017, 10.081, 16.332], [10.686, 6.536, 19.796], [1.962, 4.882, 21.364], [3.709, 10.172, 23.308], [7.213, 7.731, 23.367], [8.966, 3.627, 22.942], [7.213, 6.293, 21.844], [7.309, 5.811, 17.398], [5.464, 10.131, 21.357], [8.418, 1.607, 11.494], [10.894, 9.015, 19.241], [4.302, 10.668, 18.214], [7.413, 5.367, 15.545], [8.397, 4.285, 18.016], [9.068, 6.963, 17.52], [8.965, 8.879, 22.94], [9.454, 3.009, 15.076], [10.709, 4.919, 23.318], [10.158, 10.64, 18.198], [1.945, 2.448, 19.208], [1.96, 8.88, 22.941], [11.056, 3.504, 18.294], [10.71, 7.727, 23.369], [10.714, 11.541, 21.842], [10.713, 2.476, 23.369], [1.961, 7.408, 21.553], [5.321, 7.844, 19.265], [3.432, 3.655, 18.665], [7.211, 2.39, 19.82], [10.565, 7.809, 16.038], [3.713, 4.922, 23.32], [1.962, 3.626, 22.946], [4.857, 8.06, 14.345], [7.469, 2.729, 16.101], [3.721, 6.596, 19.754], [8.794, 8.273, 15.122], [6.738, 7.116, 12.699], [3.464, 2.405, 13.686], [11.29, 4.055, 15.835], [8.902, 1.663, 17.823], [5.793, 4.423, 17.91], [5.333, 1.894, 17.708], [9.773, 11.388, 13.961], [8.632, 6.486, 13.715], [7.049, 9.348, 16.211], [1.294, 3.465, 13.423], [2.239, 9.17, 12.804], [3.473, 8.876, 18.822], [3.637, 7.379, 16.054], [5.677, 7.216, 17.399], [1.929, 11.233, 14.175]]}, "notes_on_the_results": {"known_limit": "Where our DFT code holds a lanthanide's 4f shell in the core, it uses pslibrary's PAW files with an added f projector. That projector was set by agreement with VASP, so a repeat in VASP isn't wholly independent. "}, "run_times": ["melt and quench of 2 cells with the learned potential PET-MAD, 64 runs (163 atoms): 2,033 to 6,012 s each on 4 vCPUs (AMD EPYC, Intel Xeon).", "r²SCAN relaxation in our DFT code, 127 runs (163 atoms): 137 to 803 s each on 16 vCPUs (AMD EPYC, Intel Xeon).", "HSE06 single point in our DFT code, 4 runs (163 atoms): 498 to 912 s each on 16 vCPUs (AMD EPYC, Intel Xeon)."]}